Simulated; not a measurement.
{"reaction": "NbI5 + NH3 → NbI4(NH2) + HI", "what": "Exchange of I in niobium pentaiodide with NH3, in the gas", "ligands": {"NH2": "amido"}, "about": "Each species is calculated as one uncharged molecule in vacuum, in its lowest form found, whatever its form in a real solid, liquid or vapour. Molecules are chosen to fill series, and some have never been made.", "series": ["Exchange of X in NbX5 with NH3, in the gas"], "method": {"program": "The DFT code, in Gaussian basis sets, with all electrons and scalar relativity (X2C).", "structures": "Shapes, conformers and spins were searched with the learned potential OrbMol-v2. The lowest few of each spin were then relaxed in PBE0-D3(BJ), which also gave the harmonic vibrations. That used x2c-TZVPPall on C and H, and the energies' basis on other atoms.", "energies": "Single points on those structures, each with a search for lower electronic states, in x2c-TZVPPall (quadruple zeta from K on) with added diffuse functions, and with no counterpoise correction. Open shells are unrestricted, and so is a singlet where that lowers it. Each species has the spin that is lowest in ωB97M-V, which is the main method. ωB97M(2) is a double hybrid.", "CCSD(T)": "On restricted Hartree–Fock orbitals, in x2c-TZVPPall, plus MP2's change on going to x2c-QZVPPall with added diffuse functions. Hf to Hg instead have cc-pwCVTZ-PP and cc-pwCVQZ-PP, with core potentials. The valence is correlated, with any shells just under it, and the rest is frozen. It isn't extrapolated to a complete basis.", "thermal_terms": "An ideal gas at 1 bar, of rigid rotors with PBE0-D3(BJ)'s unscaled harmonic vibrations. The entropy of modes under about 100 cm⁻¹ is damped by Grimme's formula. Only one conformer counts, so entropies and free energies of floppy molecules are rough. All the methods share these terms, and the spin–orbit shift.", "charges_and_bond_orders": "Intrinsic charges and spin populations come from the DFT code's own form of intrinsic atomic orbitals, and bond orders are Wiberg–Mayer indices in similar orbitals.", "spin_orbit_coupling": "Its shift is that of self-consistent two-component PBE0, in a triple-zeta basis with spin–orbit core potentials on heavy atoms. A light degenerate radical has its first-order lowering instead, and a free F, Cl or Br atom has its hydride's shift plus that lowering (an atom's from the DFT code's built-in PBE atom)."}, "check_against_measurements": "This reaction counts as unchecked, as the check had too few cases like it. On 30 measured exchange enthalpies (nearly all the mean, per ligand, of replacing all of a centre's halides, methyls or hydrides with HF or water), ωB97M-V is off by a mean of 5 kJ/mol (11%), and passes the marks that were set beforehand.", "check_of_the_search": "Of 139 random reactions that were searched again, with 2.5 times the effort and other random starts, 0 of 263 species and 2 of 32 saddles came out over 4 kJ/mol lower. The largest fall in a barrier was 41 kJ/mol (13%). The reaction enthalpies moved by a mean of 0.1 kJ/mol (0.04%). That leaves out 1 whose repeat hadn't ended.", "products_less_reactants": {"enthalpy_at_298_K_kJ_per_mol": {"ωB97M-V": 16.2, "PBE0-D3(BJ)": 34.5, "r²SCAN-D4": 29.5, "ωB97M(2)": 36.7, "CCSD(T)": 28.5}, "agreement": "The 5 values agree on its sign. They span 20 kJ/mol, or 126% of ωB97M-V's.", "its_parts_kJ_per_mol": {"ωB97M-V electronic energy": 24.9, "spin–orbit shift": 3.4, "PBE0-D3(BJ) zero-point energy": -10.3, "heating to 298 K": -1.8}, "PBE0-D3(BJ)_entropy_at_298_K_J_per_mol_K": 7, "ωB97M-V_Gibbs_energy_at_1_bar_kJ_per_mol": {"298 K": 14, "500 K": 11, "700 K": 8}, "D3(BJ)_dispersion's_part_of_PBE0's_value_kJ_per_mol": 5.4}, "barrier": {"path": "One step, in the reactant's spin, in which one molecule of the co-reactant binds to the centre, and passes a hydrogen to the leaving ligand's donor atom. No other mechanism was searched, and one may be faster. Any complex of the two reactants isn't calculated here. Where a Lewis acid meets a base such as NH3 or H2O, the barrier from their complex can be higher by 100 kJ/mol or more.", "search": "It's the lowest found in 16 tries with the learned potential OrbMol-v2, refined in ωB97M-V. It was followed downhill to both sides in ωB97M-V too.", "check_against_measurements": "This kind of step is unchecked, as the check had no such case. A check on 9 measured activation energies (of β-hydride elimination from alkyls of B, Al and Ga, and of the decay of SiH4, Si2H6 and GeH4) missed its marks, as only 5 gave a saddle in PBE0. With ωB97M-V added for such saddles, 9 of the same cases give one, and ωB97M-V is off by a mean of 10 kJ/mol (6.3%), and most on Si2H6, whose saddle lies under its products. Its changes between like molecules are 83% off, and too few are clear for a verdict.", "notes": ["PBE0-D3(BJ) gave no saddle here that could be followed down to both sides, so for this barrier the structures and vibrations of the saddle and the reactants are ωB97M-V's."], "from_the_separate_reactants_to_the_saddle_without_tunnelling": {"enthalpy_at_298_K_kJ_per_mol": {"ωB97M-V": 36.9, "PBE0-D3(BJ)": 31.0, "r²SCAN-D4": 26.7, "ωB97M(2)": 44.9, "CCSD(T)": 37.7}, "agreement": "The 5 values agree on its sign. They span 18 kJ/mol, or 49% of ωB97M-V's.", "its_parts_kJ_per_mol": {"ωB97M-V electronic energy": 48.3, "spin–orbit shift": 2.3, "ωB97M-V zero-point energy": -8.5, "heating to 298 K": -5.2}, "ωB97M-V_entropy_at_298_K_J_per_mol_K": -151, "ωB97M-V_Gibbs_energy_at_1_bar_kJ_per_mol": {"298 K": 82, "500 K": 114, "700 K": 145}, "D3(BJ)_dispersion's_part_of_PBE0's_value_kJ_per_mol": -15.5}, "saddle_in_ωB97M-V_with_PBE0's_charges_and_orders": {"imaginary_wavenumber_cm⁻¹": 875, "breaking": [{"bond": "N–H", "length_Å": 1.503, "order": 0.3}, {"bond": "Nb–I", "length_Å": 3.695, "order": 0.15}], "forming": [{"bond": "I–H", "length_Å": 1.77, "order": 0.65}, {"bond": "Nb–N", "length_Å": 2.066, "order": 0.76}], "moving_hydrogen's_intrinsic_charge_e": 0.13, "centre's_intrinsic_charge_e": 0.94, "atoms_Å": "Nb 0.000 0.000 0.000; I -0.324 1.074 -2.391; I 2.528 -0.713 -0.507; I -2.631 -0.304 0.377; I -0.561 -3.178 -1.799; I 0.429 2.010 1.577; N 0.043 -1.769 1.066; H -0.233 -2.592 -0.161; H 0.918 -2.155 1.391; H -0.723 -2.025 1.673"}}, "rates": {"method": "Transition-state theory for this one path, with no tunnelling or recrossing, for a free precursor molecule in 100 Pa of the co-reactant. It's capped where the step or its reverse would outrun the collisions of hard spheres 5 Å across. Where the two bind by over about 90 kJ/mol, most of the precursor can be held as their complex, and reacts more slowly than this. It's the forward rate alone, in the high-pressure limit, so a small molecule at a reactor's pressure can be far slower, and a surface far faster. The rates aren't checked against measurements, and an error of 10 kJ/mol changes one 8-fold at 300 °C. The methods share their entropies, whose error can be tenfold too, and isn't in the spread.", "200 °C": {"log10_of_the_rate_per_s": {"ωB97M-V": -2.1, "PBE0-D3(BJ)": -1.4, "r²SCAN-D4": -1.0, "ωB97M(2)": -3.0, "CCSD(T)": -2.2}, "spread_across_methods_in_powers_of_ten": 2.0, "in_ωB97M-V": {"set_by": "the saddle", "ΔH_kJ_per_mol": 38, "log10_of_the_prefactor_of_exp(−ΔH/RT)_per_s": 2.1}}, "300 °C": {"log10_of_the_rate_per_s": {"ωB97M-V": -1.3, "PBE0-D3(BJ)": -0.8, "r²SCAN-D4": -0.4, "ωB97M(2)": -2.1, "CCSD(T)": -1.4}, "spread_across_methods_in_powers_of_ten": 1.7, "in_ωB97M-V": {"set_by": "the saddle", "ΔH_kJ_per_mol": 39, "log10_of_the_prefactor_of_exp(−ΔH/RT)_per_s": 2.2}}, "400 °C": {"log10_of_the_rate_per_s": {"ωB97M-V": -0.8, "PBE0-D3(BJ)": -0.3, "r²SCAN-D4": 0.0, "ωB97M(2)": -1.4, "CCSD(T)": -0.8}, "spread_across_methods_in_powers_of_ten": 1.4, "in_ωB97M-V": {"set_by": "the saddle", "ΔH_kJ_per_mol": 40, "log10_of_the_prefactor_of_exp(−ΔH/RT)_per_s": 2.4}}}, "species": [{"species": "NbI5", "name": "niobium pentaiodide", "formula": "I5Nb", "spin": "singlet", "starts_relaxed": {"by the learned potential": 16, "by DFT, until clearly higher": 3}, "in_PBE0-D3(BJ)": {"bonds_to_the_centre": [{"ligand": "I", "count": 3, "distances_Å": {"Nb–I": 2.64}, "bond_order": 1.12, "relaxed_force_constant_N_per_m": 113, "ligand's_intrinsic_charge_e": -0.13}, {"ligand": "I", "count": 2, "distances_Å": {"Nb–I": 2.694}, "bond_order": 1.02, "relaxed_force_constant_N_per_m": 126, "ligand's_intrinsic_charge_e": -0.2}], "angles_degrees": {"I–Nb–I": [90, 120, 180]}, "centre's_charge_e": {"intrinsic": 0.79, "Bader": 1.79}, "dipole_moment_D": 0.01, "highest_filled_level_eV": -7.27, "orbital_gap_eV": 2.99, "zero_point_energy_kJ_per_mol": 8.9, "entropy_at_298_K_J_per_mol_K": 475, "strongest_harmonic_infrared_bands_[cm⁻¹,km/mol]": [[238, 137], [252, 129]], "atoms_Å": "Nb 0.000 0.000 0.000; I 0.376 1.745 -1.945; I 2.627 -0.594 -0.024; I -2.626 0.593 0.024; I -0.572 -2.513 -0.572; I 0.196 0.769 2.518"}}, {"species": "NH3", "name": "ammonia", "formula": "H3N", "smiles": "N", "spin": "singlet"}, {"species": "NbI4(NH2)", "name": "amidotetraiodoniobium", "formula": "H2I4NNb", "spin": "singlet", "starts_relaxed": {"by the learned potential": 24, "by DFT, until clearly higher": 4}, "in_PBE0-D3(BJ)": {"bonds_to_the_centre": [{"ligand": "I", "count": 2, "distances_Å": {"Nb–I": 2.648}, "bond_order": 1.08, "relaxed_force_constant_N_per_m": 140, "ligand's_intrinsic_charge_e": -0.19}, {"ligand": "I", "count": 2, "distances_Å": {"Nb–I": 2.705}, "bond_order": 0.98, "relaxed_force_constant_N_per_m": 121, "ligand's_intrinsic_charge_e": -0.24}, {"ligand": "NH2", "count": 1, "distances_Å": {"Nb–N": 1.947}, "bond_order": 1.16, "relaxed_force_constant_N_per_m": 345, "ligand's_intrinsic_charge_e": -0.16}], "angles_degrees": {"I–Nb–I": [93, 119, 169], "I–Nb–N": [84, 121]}, "centre's_charge_e": {"intrinsic": 1.01, "Bader": 2.02}, "dipole_moment_D": 1.69, "highest_filled_level_eV": -7.27, "orbital_gap_eV": 3.18, "zero_point_energy_kJ_per_mol": 75.2, "entropy_at_298_K_J_per_mol_K": 468, "strongest_harmonic_infrared_bands_[cm⁻¹,km/mol]": [[226, 149], [508, 120], [686, 76], [1515, 98], [3578, 68]], "atoms_Å": "Nb 0.000 0.000 0.000; I 0.194 0.616 -2.568; I 2.682 -0.180 0.299; I -2.646 0.557 0.073; I -0.378 -2.533 0.674; N 0.133 1.381 1.365; H -0.659 1.893 1.722; H 1.001 1.663 1.793"}}, {"species": "HI", "name": "hydrogen iodide", "formula": "HI", "smiles": "I", "spin": "singlet"}], "run_times": ["search over shapes, conformers and spins, with the learned potential OrbMol-v2, 4 runs (2 to 8 atoms): 10 to 50 s each on 4 vCPUs (AMD EPYC).", "PBE0-D3(BJ) relaxations and vibrations, in the DFT code, 2 runs (6 to 8 atoms): 1,145 to 2,234 s each on 8 vCPUs (AMD EPYC).", "single points in four functionals, with PBE0's charges and bond orders, in the DFT code, 4 runs (6 to 10 atoms): 433 to 696 s each on 8 vCPUs (AMD EPYC).", "PBE0-D3(BJ) relaxations and vibrations, in the DFT code, 2 runs (2 to 4 atoms): 7 to 9 s each on 4 vCPUs (AMD EPYC).", "single points in four functionals, with PBE0's charges and bond orders, in the DFT code, 3 runs (2 to 4 atoms): 7 to 15 s each on 4 vCPUs (AMD EPYC).", "PBE0 single points without and with spin–orbit coupling, in the DFT code, 4 runs (6 to 10 atoms): 36 to 56 s each on 8 vCPUs (AMD EPYC).", "CCSD(T) in a triple-zeta basis, and MP2 in a quadruple-zeta one, in the DFT code, 3 runs (6 to 8 atoms): 192 to 274 s each on 32 vCPUs (AMD EPYC, Intel Xeon).", "PBE0 single points without and with spin–orbit coupling, in the DFT code, 3 runs (2 to 4 atoms): 3 to 4 s each on 4 vCPUs (AMD EPYC).", "CCSD(T) in a triple-zeta basis, and MP2 in a quadruple-zeta one, in the DFT code, 3 runs (2 to 4 atoms): 3 to 4 s each on 4 vCPUs (AMD EPYC).", "search for the saddle point, with the learned potential OrbMol-v2 (10 atoms): 91 s on 4 vCPUs (AMD EPYC).", "PBE0-D3(BJ) saddle search and vibrations, in the DFT code (10 atoms): 1,706 s on 8 vCPUs (AMD EPYC).", "ωB97M-V saddle search, relaxations and vibrations, in the DFT code (10 atoms): 5,421 s on 16 vCPUs (AMD EPYC).", "CCSD(T) in a triple-zeta basis, and MP2 in a quadruple-zeta one, in the DFT code (10 atoms): 27 s on one H200."]}